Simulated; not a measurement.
{"formula": "Al2GeO5", "space_group": "Pnnm", "property": "quasiparticle band gap", "method": {"name": "G₀W₀ from r²SCAN, without phonons or spin–orbit coupling, but for the values that name the coupling", "program": "dft", "known_error": "In our tests on 11 crystals to which it gave over 7 eV, G₀W₀ from r²SCAN missed the measured band gap by 0.45 eV on average and by up to 0.9, and was too wide in all five oxides and too narrow in three of four fluorides."}, "notes": ["For the gap with spin–orbit coupling, each band edge is moved as the coupling moves it in r²SCAN.", "Excitons absorb light below this gap: by some tens of meV in a covalent semiconductor, by up to several tenths of an eV in an oxide, and by 1 to 4 eV where molecular ions or separate groups, such as NO₂⁻ or VO₄³⁻, hold them.", "The DFT code gives the quasiparticle levels, and our own scripts extrapolate them in plane waves and k-points and interpolate them onto a denser mesh of k-points."], "caution": "The crystal's structure or ground state is in some doubt; see the notes after the results.", "structure": {"cell": {"a": 7.933, "b": 8.049, "c": 5.664}, "sites": [["Al", "4e", 0, 0, 0.2431], ["Al", "4g", 0.1287, 0.3621, 0], ["Ge", "4g", 0.2461, 0.7531, 0], ["O", "4g", 0.0717, 0.1387, 0], ["O", "4g", 0.0973, 0.5969, 0], ["O", "4g", 0.4328, 0.6359, 0], ["O", "8h", 0.2281, 0.8775, 0.2511]], "relaxed_in": "r²SCAN", "starting_structure": "a calculated one from the Alexandria database"}, "values": {"band_gap_eV": 7.14, "gap_type": "direct", "valence_top_at": "Γ", "conduction_bottom_at": "Γ", "least_direct_gap_eV": 7.14, "numerical_error_eV": 0.08, "quasiparticle_weight_at_valence_top": 0.81, "quasiparticle_weight_at_conduction_bottom": 0.86, "gap_between_the_same_states_in_r²SCAN_eV": 4.52, "gap_between_the_same_states_with_bare_exchange_eV": 14.4, "band_gap_with_spin_orbit_eV": 7.14, "least_direct_gap_with_spin_orbit_eV": 7.14}, "ground_state": {"method": "r²SCAN", "program": "dft", "energy_above_hull_meV_per_atom": 22, "band_gap_eV": 4.52, "magnetic_order": "none"}, "notes_on_the_results": {"notes": ["On 16 k-points, with the screening and the empty bands cut off at 100 eV, G₀W₀'s gap is an unconverged 6.69 eV. Extrapolating the mesh, from 8 and 16 points, changes that by −0.01 eV. Extrapolating the basis, by runs with harder PAW files and cutoffs of up to 260 eV on a coarser mesh, and by a remainder that is fitted to higher cutoffs in small cells, changes it by +0.46 eV. The numerical error is about ±0.08 eV, mostly from the basis.", "Spin–orbit coupling changes r²SCAN's gap by under 0.02 eV.", "The remaining notes are on the crystal's structure and ground state.", "The crystal lies 22 meV per atom above another structure of this formula, one built by analogy with a form of Al₂SiO₅, in space group P-1."]}, "run_times": {"this_property": ["G₀W₀@r²SCAN quasiparticle energies with their ground state, 3 runs (32 atoms): from 28 s (2 k-points, 921 bands, 100 eV screening cutoff) to 72 s (2 k-points, 1,016 bands, 105 eV screening cutoff) on 4 vCPUs (AMD EPYC), summing to 2.1 min.", "G₀W₀@r²SCAN quasiparticle energies with their ground state, 2 runs (32 atoms): 28 s (16 k-points, 921 bands, 100 eV screening cutoff) and 40 s (2 k-points, 1,873 bands, 165 eV screening cutoff) on 16 vCPUs.", "G₀W₀@r²SCAN quasiparticle energies with their ground state (32 atoms, 2 k-points, 3,575 bands, 260 eV screening cutoff): 57 s on 60 vCPUs (AMD EPYC).", "r²SCAN single point with band energies (32 atoms, 24 k-points, bands at 2 k-points): 7 s on 4 vCPUs (AMD EPYC).", "r²SCAN+SOC single point with band energies (32 atoms, 24 k-points, with a search for the band edges over many further k-points): 21 s on 16 vCPUs (AMD EPYC).", "Together these used 90 vCPU-minutes."]}}